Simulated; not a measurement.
{"material": "amorphous SiO₂/largely crystalline HfO₂ with an oxide layer of 75% Pa and 25% Nb", "family": "dipole layers between amorphous silica and largely crystalline hafnia", "design": {"dopant": "Nb", "codopant": "Pa", "share": 75}, "added_cations_1e14_per_cm2": {"Nb": 1.81, "Pa": 5.44}, "method": "Learned potentials made this structure. NEP89 quenched the two films, and PET-MAD relaxed them, and then, with every mass set to 25 u, melted the middle of the stack at 5000 K, held it at 3200 K for 4.5 ps, cooled it to 1400 K in 9 ps and then to 100 K, and relaxed it. r²SCAN at 500 eV (PAW, Γ point, dipole correction) then relaxed it for up to 12 steps, towards 0.12 eV/Å. Atoms tagged 0 stayed where the potentials put them, and those tagged 2 moved as one body. The undoped stacks' and crystalline oxides' values were calculated beforehand in the DFT code, with the same PAW files. A threshold shift is the vacuum step of a blank, which is the same stack with a layer of HfO₂, less this stack's.", "check_against_measurements": "This method missed its check: for six elements, differences between mean shifts were 0.32 V off, where 0.25 was allowed and predicting no change gives 0.44. That supports a large change's direction, and not its size. The other quantities are unchecked. No measured shift was compared for Nb. No measured shift was compared for Pa.", "limits": "There is no silicon channel, gate metal or fixed charge, and the layer was put at the interface by hand. The potentials have no explicit long-range electrostatics. PET-MAD's energies favour large dipoles more than r²SCAN's do, so it probably exaggerates differences between layers. The slab's free faces can set its gap. The melt's height is fixed by an assumed volume for each oxide, which the added thickness mostly repeats.", "note": "This is one small glass. Its step scatters from glass to glass by 0.6 to 1.2 V, depending on the layer, so only the mean of many is a prediction. A state's shares are as the DFT code divides it among the atoms, and another division would give other shares.", "zero_of_the_shifts": "The blank only adds HfO₂ to HfO₂, which should shift nothing, yet its vacuum step lies 0.26 ± 0.05 V from that of the stack with no layer, for an unknown cause. So the zero of these shifts is unsure by about that much, and those from the blank were mostly more negative than the measured ones. This layer's mean shift is negative from the blank and positive from the stack with no layer, so the calculation doesn't show which way it moves a threshold.", "threshold_shift_of_all_cells_V": {"mean": -0.155, "standard_error": 0.06, "cells": 128, "mean_from_the_stack_with_no_layer": 0.11}, "r2SCAN": {"vacuum_step_hafnia_less_silica_eV": -0.242, "slab_gap_eV": 1.948, "highest_filled_state_shares": {"Si": 0.0, "O": 0.95, "Hf": 0.04, "Pa": 0.0, "Nb": 0.0}, "lowest_empty_state_shares": {"Si": 0.0, "O": 0.08, "Hf": 0.0, "Pa": 0.91, "Nb": 0.0}, "threshold_shift_V": -1.623, "largest_force_left_eV_per_angstrom": 0.087, "dopants": {"Nb": {"effective_coordination_number": 4.65, "oxygen_bond_angstrom": 1.927, "share_of_its_oxygens_on_Si": 0.18, "share_of_its_oxygens_on_Hf": 0.45}, "Pa": {"effective_coordination_number": 4.75, "oxygen_bond_angstrom": 2.139, "share_of_its_oxygens_on_Si": 0.43, "share_of_its_oxygens_on_Hf": 0.36}}, "Si_O_Si_bridges": 40, "oxygens_on_one_Si": 16, "O_O_bonds": 0}, "structure_from_the_learned_potentials": {"cell_angstrom": [10.5, 10.5, 30.0], "elements": "Si O O O O Si O Si O O O O O O O O Si O O O O Si Si O Si Si Si Si O O O O O O O O O Si O O O Si Si O O O Si O Si Si Si Si O O Si O O O O O O O Si Si O O Si Si O Si O O O O O O O Hf O O O O O O Hf Hf Hf Hf Hf Hf Hf O O Hf Hf Hf Hf Hf Hf Hf Hf Hf Hf O O O O O Hf O O O Hf O O Hf O O O O O O O O O O O O O Hf O O Hf O O O O O Hf O O O O O O O O O O Pa O Pa O Nb O Pa Pa O O Nb O O Pa O O O O O O O O Pa", "tags": "0000011001100101111111111000100010000001101111100111010010010100111111102211121211121211122221211111122122122111212211122212221222112222111221121111111111111111111111111111", "positions_angstrom": [[9.438, 1.567, 7.477], [3.667, 6.087, 7.636], [10.252, 8.343, 5.856], [7.912, 2.169, 7.629], [0.241, 3.894, 8.758], [3.748, 4.11, 17.215], [7.805, 3.812, 13.088], [0.986, 3.529, 7.384], [6.335, 0.138, 7.391], [7.112, 5.898, 11.656], [4.322, 1.024, 11.245], [3.45, 8.221, 9.159], [4.907, 9.695, 5.499], [1.416, 2.183, 10.731], [9.073, 8.654, 8.355], [9.503, 0.564, 14.081], [0.577, 5.196, 12.478], [6.8, 1.63, 11.929], [0.796, 5.353, 10.849], [3.967, 8.912, 18.902], [2.89, 9.413, 12.132], [6.353, 7.099, 10.889], [6.834, 2.557, 13.278], [9.554, 5.701, 12.792], [10.114, 4.932, 9.801], [6.342, 1.71, 7.746], [2.511, 9.424, 8.569], [1.383, 8.343, 6.06], [0.658, 3.601, 12.881], [2.467, 2.821, 7.507], [5.47, 8.047, 7.44], [5.261, 2.635, 6.93], [0.243, 5.978, 18.768], [9.355, 0.16, 6.696], [1.267, 4.969, 6.71], [10.402, 2.577, 6.621], [9.43, 6.233, 9.096], [3.481, 10.419, 5.911], [10.253, 1.352, 8.87], [1.747, 10.287, 9.674], [5.305, 6.574, 9.722], [2.72, 5.62, 6.39], [4.554, 4.035, 12.328], [8.941, 4.235, 10.707], [5.994, 1.713, 9.316], [0.75, 3.086, 16.347], [1.799, 2.637, 12.235], [7.583, 8.795, 6.111], [6.082, 9.27, 6.576], [5.616, 1.928, 10.835], [3.564, 0.336, 12.517], [9.051, 7.735, 9.67], [2.229, 6.995, 5.626], [9.966, 8.139, 10.94], [9.071, 9.065, 6.767], [2.196, 9.582, 5.341], [8.916, 4.568, 16.669], [1.453, 8.596, 7.666], [3.56, 4.339, 5.723], [7.496, 7.929, 10.134], [3.37, 10.364, 7.551], [9.432, 9.444, 16.267], [4.518, 7.212, 8.448], [3.714, 2.834, 6.41], [5.28, 3.149, 13.521], [7.218, 3.402, 19.024], [3.976, 8.558, 17.28], [8.32, 4.921, 12.057], [3.026, 3.653, 12.145], [0.64, 0.901, 10.124], [5.313, 3.529, 10.984], [3.457, 1.497, 5.48], [0.203, 9.76, 22.633], [3.708, 1.986, 22.841], [8.384, 7.123, 17.178], [5.267, 7.557, 17.168], [7.162, 0.86, 19.054], [7.206, 0.514, 24.222], [5.389, 0.645, 20.782], [7.202, 9.76, 22.634], [1.997, 8.565, 20.853], [5.481, 5.858, 20.897], [3.666, 1.098, 18.856], [5.454, 6.921, 24.652], [7.199, 4.701, 20.558], [3.706, 0.512, 24.22], [8.845, 2.034, 19.199], [7.196, 10.005, 20.555], [1.888, 7.262, 19.275], [1.954, 8.351, 23.117], [8.955, 3.104, 23.137], [8.953, 4.478, 24.606], [1.956, 1.664, 24.657], [8.912, 7.373, 19.2], [5.455, 8.351, 23.117], [0.179, 9.994, 20.469], [0.698, 8.496, 16.168], [5.488, 2.073, 19.301], [5.471, 7.359, 19.486], [3.653, 4.758, 20.562], [3.6, 10.2, 20.501], [7.204, 5.771, 24.232], [3.704, 5.771, 24.231], [5.425, 8.634, 21.038], [8.954, 6.92, 24.652], [5.453, 9.725, 24.584], [7.206, 8.557, 19.158], [1.952, 4.478, 24.606], [5.456, 3.103, 23.138], [3.712, 6.357, 19.204], [4.036, 7.806, 14.266], [1.844, 0.58, 20.637], [0.204, 5.77, 24.23], [1.838, 5.895, 20.752], [3.703, 4.511, 22.652], [0.206, 0.514, 24.22], [8.968, 0.633, 20.752], [6.988, 6.031, 18.937], [2.352, 4.904, 17.315], [0.204, 4.512, 22.65], [5.454, 4.479, 24.606], [7.205, 4.513, 22.651], [0.165, 8.53, 18.892], [0.205, 1.989, 22.842], [8.958, 9.723, 24.585], [1.953, 6.92, 24.65], [10.495, 0.764, 18.809], [3.705, 7.234, 22.835], [0.204, 7.234, 22.834], [8.955, 8.35, 23.117], [4.142, 3.728, 18.78], [7.883, 8.838, 13.341], [1.957, 3.103, 23.137], [8.956, 1.663, 24.659], [7.204, 7.234, 22.834], [7.207, 1.989, 22.843], [8.982, 3.319, 20.964], [5.414, 3.332, 20.987], [0.245, 4.586, 20.498], [5.458, 1.663, 24.659], [1.956, 9.726, 24.585], [6.758, 10.07, 15.729], [8.999, 8.587, 20.961], [3.7, 9.759, 22.632], [10.212, 0.359, 11.311], [5.486, 7.995, 11.951], [1.685, 6.161, 13.12], [1.509, 0.022, 16.668], [4.552, 5.608, 12.557], [9.883, 9.395, 12.793], [3.398, 2.66, 16.44], [7.046, 5.685, 16.739], [5.102, 4.711, 16.537], [8.523, 0.473, 15.729], [0.403, 6.474, 16.114], [3.314, 7.338, 12.416], [6.094, 8.431, 14.374], [4.195, 9.826, 16.319], [8.95, 5.851, 20.567], [0.279, 4.797, 17.021], [2.461, 7.94, 17.177], [8.842, 1.667, 17.031], [1.629, 1.666, 17.79], [2.345, 1.319, 13.038], [1.989, 3.449, 20.957], [5.828, 1.962, 17.193], [4.667, 0.128, 13.706], [0.049, 3.432, 18.793], [6.783, 6.579, 14.764], [7.096, 1.791, 14.644], [0.812, 8.711, 14.204], [4.995, 1.224, 15.641]]}, "structure_after_r2SCAN": {"cell_angstrom": [10.5, 10.5, 30.0], "elements": "Si O O O O Si O Si O O O O O O O O Si O O O O Si Si O Si Si Si Si O O O O O O O O O Si O O O Si Si O O O Si O Si Si Si Si O O Si O O O O O O O Si Si O O Si Si O Si O O O O O O O Hf O O O O O O Hf Hf Hf Hf Hf Hf Hf O O Hf Hf Hf Hf Hf Hf Hf Hf Hf Hf O O O O O Hf O O O Hf O O Hf O O O O O O O O O O O O O Hf O O Hf O O O O O Hf O O O O O O O O O O Pa O Pa O Nb O Pa Pa O O Nb O O Pa O O O O O O O O Pa", "tags": "0000011001100101111111111000100010000001101111100111010010010100111111102211121211121211122221211111122122122111212211122212221222112222111221121111111111111111111111111111", "positions_angstrom": [[9.438, 1.567, 7.477], [3.667, 6.087, 7.636], [10.252, 8.343, 5.856], [7.912, 2.169, 7.629], [0.241, 3.894, 8.758], [3.682, 3.952, 17.069], [7.745, 3.712, 13.023], [0.986, 3.529, 7.384], [6.335, 0.138, 7.391], [7.054, 5.826, 11.622], [4.201, 0.918, 11.164], [3.45, 8.221, 9.159], [4.907, 9.695, 5.499], [1.365, 2.147, 10.757], [9.073, 8.654, 8.355], [9.458, 0.581, 13.949], [0.5, 5.094, 12.508], [6.668, 1.579, 11.864], [0.749, 5.291, 10.885], [4.044, 8.716, 18.665], [2.793, 9.303, 12.064], [6.313, 7.05, 10.876], [6.739, 2.487, 13.215], [9.479, 5.613, 12.798], [10.084, 4.915, 9.798], [6.342, 1.71, 7.746], [2.511, 9.424, 8.569], [1.383, 8.343, 6.06], [0.539, 3.495, 12.904], [2.467, 2.821, 7.507], [5.47, 8.047, 7.44], [5.261, 2.635, 6.93], [0.139, 5.686, 18.612], [9.355, 0.16, 6.696], [1.267, 4.969, 6.71], [10.402, 2.577, 6.621], [9.43, 6.233, 9.096], [3.481, 10.419, 5.911], [10.253, 1.352, 8.87], [1.744, 10.289, 9.658], [5.288, 6.528, 9.696], [2.72, 5.62, 6.39], [4.445, 3.965, 12.295], [8.895, 4.199, 10.664], [5.94, 1.672, 9.292], [0.751, 2.872, 16.23], [1.707, 2.542, 12.284], [7.583, 8.795, 6.111], [6.082, 9.27, 6.576], [5.477, 1.857, 10.784], [3.481, 0.216, 12.455], [9.018, 7.72, 9.667], [2.229, 6.995, 5.626], [9.904, 8.093, 10.964], [9.071, 9.065, 6.767], [2.196, 9.582, 5.341], [8.856, 4.372, 16.498], [1.453, 8.596, 7.666], [3.56, 4.339, 5.723], [7.455, 7.881, 10.113], [3.37, 10.364, 7.551], [9.334, 9.331, 15.99], [4.518, 7.212, 8.448], [3.714, 2.834, 6.41], [5.216, 3.119, 13.478], [7.166, 3.151, 18.864], [3.953, 8.324, 17.067], [8.261, 4.851, 12.023], [2.914, 3.581, 12.279], [0.609, 0.864, 10.127], [5.114, 3.44, 10.918], [3.457, 1.497, 5.48], [0.15, 9.492, 22.42], [3.654, 1.718, 22.628], [8.343, 6.952, 16.954], [5.259, 7.343, 16.935], [7.094, 0.611, 18.866], [7.153, 0.246, 24.009], [5.321, 0.404, 20.591], [7.149, 9.492, 22.422], [1.92, 8.33, 20.575], [5.448, 5.627, 20.682], [3.688, 0.847, 18.584], [5.401, 6.653, 24.44], [7.142, 4.462, 20.366], [3.652, 0.245, 24.007], [8.763, 1.779, 19.056], [7.123, 9.76, 20.359], [1.804, 6.953, 19.045], [1.901, 8.084, 22.904], [8.902, 2.837, 22.924], [8.9, 4.211, 24.394], [1.902, 1.396, 24.444], [8.836, 7.087, 19.0], [5.401, 8.083, 22.904], [0.098, 9.707, 20.217], [0.584, 8.31, 16.167], [5.436, 1.855, 19.126], [5.439, 7.12, 19.282], [3.6, 4.537, 20.382], [3.57, 9.938, 20.257], [7.15, 5.503, 24.019], [3.65, 5.503, 24.018], [5.357, 8.39, 20.825], [8.9, 6.652, 24.44], [5.4, 9.457, 24.371], [7.162, 8.31, 18.979], [1.899, 4.211, 24.393], [5.402, 2.835, 22.925], [3.661, 6.16, 19.034], [3.948, 7.662, 14.122], [1.78, 0.347, 20.151], [0.151, 5.502, 24.017], [1.774, 5.638, 20.553], [3.649, 4.243, 22.439], [0.152, 0.246, 24.008], [8.903, 0.36, 20.588], [6.963, 5.784, 18.693], [2.29, 4.747, 17.22], [0.15, 4.244, 22.438], [5.401, 4.211, 24.393], [7.152, 4.245, 22.438], [0.106, 8.249, 18.53], [0.151, 1.721, 22.629], [8.904, 9.456, 24.372], [1.9, 6.652, 24.438], [10.326, 0.46, 18.58], [3.651, 6.966, 22.623], [0.15, 6.966, 22.621], [8.901, 8.082, 22.905], [4.077, 3.509, 18.616], [7.812, 8.865, 13.29], [1.903, 2.835, 22.924], [8.902, 1.395, 24.446], [7.151, 6.966, 22.622], [7.153, 1.721, 22.63], [8.939, 3.058, 20.767], [5.351, 3.098, 20.793], [0.19, 4.311, 20.323], [5.404, 1.395, 24.447], [1.902, 9.458, 24.373], [6.639, 9.982, 15.635], [9.007, 8.305, 20.71], [3.646, 9.491, 22.42], [10.199, 0.256, 11.288], [5.43, 7.938, 11.931], [1.625, 6.042, 13.146], [1.485, -0.207, 16.661], [4.458, 5.55, 12.393], [9.847, 9.344, 12.826], [3.345, 2.508, 16.292], [7.012, 5.521, 16.506], [5.022, 4.582, 16.399], [8.412, 0.388, 15.558], [0.363, 6.272, 15.999], [3.188, 7.227, 12.35], [6.01, 8.39, 14.272], [4.164, 9.569, 16.068], [8.878, 5.589, 20.388], [0.222, 4.558, 16.854], [2.44, 7.716, 17.015], [8.756, 1.531, 16.872], [1.544, 1.424, 17.806], [2.277, 1.196, 13.029], [1.945, 3.182, 20.74], [5.807, 1.848, 17.04], [4.628, 0.003, 13.591], [0.027, 3.114, 18.63], [6.728, 6.537, 14.593], [6.98, 1.678, 14.554], [0.756, 8.578, 14.164], [4.866, 1.074, 15.599]]}, "run_times": ["melt and quench of 2 cells with the learned potential PET-MAD, 64 runs (172 atoms): 2,257 to 5,533 s each on 4 vCPUs (AMD EPYC, Intel Xeon).", "r²SCAN relaxation, 128 runs (172 atoms): 308 to 2,374 s each on 16 vCPUs (AMD EPYC, Intel Xeon).", "HSE06 single point, 4 runs (172 atoms): 555 to 691 s each on 16 vCPUs (AMD EPYC)."]}